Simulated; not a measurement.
{"formula": "SrMg2CrN4", "space_group": "Pmn2_1", "property": "effective masses", "method": {"name": "r²SCAN without spin–orbit coupling or phonons, as the bare bands' conductivity masses, averaged over each edge's carriers at 300 K", "program": "The DFT code and BoltzTraP2 26.3.1"}, "notes": ["A carrier's mass is the harmonic mean over directions.", "The distance to the next band is the least at one k-point, among the states within 0.1 eV of the edge.", "Coordinates of k are in the reciprocal axes of the conventional cell.", "The remaining notes are on the crystal's structure and ground state.", "The gap in r²SCAN is typically 20 to 30% too narrow, by our tests."], "caution": "Some of these results are doubtful; see the notes after them.", "values": {"electron_mass_mₑ": 3.0, "electron_masses_by_direction_mₑ": {"along c": 2.1, "along a": 2.3, "along b": 12}, "electron_density_of_states_mass_mₑ": 7.0, "effective_density_of_conduction_states_at_300_K_per_cm3": 4.7e+20, "conduction_bottom_at": "near k = (0.46, 0.37, 0.47)", "distance_to_the_next_conduction_band_eV": 0.0, "hole_mass_mₑ": 2.1, "hole_masses_by_direction_mₑ": {"along c": 1.3, "along b": 3.1, "along a": 3.2}, "hole_density_of_states_mass_mₑ": 2.4, "effective_density_of_valence_states_at_300_K_per_cm3": 9.2e+19, "valence_top_at": "zone-boundary point k = (0, 0.5, 0)", "distance_to_the_next_valence_band_eV": 0.04}, "structure": {"cell": {"a": 7.235, "b": 5.597, "c": 5.391}, "sites": [["Sr", "2a", 0, 0.1592, 0], ["Mg", "4b", 0.2433, 0.333, 0.4862], ["Cr", "2a", 0, 0.8011, 0.4772], ["N", "2a", 0, 0.1175, 0.512], ["N", "2a", 0, 0.739, 0.1604], ["N", "4b", 0.1924, 0.6755, 0.6116]], "relaxed_in": "r²SCAN", "starting_structure": "a calculated one from the Alexandria database"}, "ground_state": {"method": "r²SCAN", "program": "dft", "energy_above_hull_meV_per_atom": 43, "magnetic_order": "none"}, "notes_on_the_results": {"on_the_method": {"known_error": "We have no test on bands as narrow as its electrons', whose masses depend strongly on the functional, and whose real carriers often hop as small polarons."}}, "run_times": {"this_property": ["r²SCAN single point with band energies, 2 runs (16 atoms, 48 k-points): 15 s (bands at 1 k-point) and 31 s (bands at 54 k-points) on 4 vCPUs (AMD EPYC).", "r²SCAN single point with band energies, 4 runs (16 atoms, 48 k-points): from 17 s (bands at 281 k-points) to 24 s (bands at 320 k-points) on 16 vCPUs (AMD EPYC), summing to 84 s.", "BoltzTraP2, band interpolation and Boltzmann transport (16 atoms, 8 bands, 549 irreducible k-points): 8 s on 4 vCPUs (AMD EPYC).", "Together these used 26 vCPU-minutes."]}}